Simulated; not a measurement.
{"material": "amorphous Hf₅₀Si₄₅Ta₅ oxide", "nominal_atomic_percent": {"Hf": 16.53, "O": 66.94, "Si": 14.88, "Ta": 1.65}, "how_its_cells_were_made": "The learned potential PET-MAD-S 1.6 cooled 6 melts of about 102 atoms (starting temperature 4200 to 4500 K) at 91 to 99 K/ps, with its pressure corrected to DFT's, to 45% of their starting temperature, and then to 300 K in a few ps. VASP, in r²SCAN+rVV10 without spin, then relaxed each glass's atoms and volume at 0 K. Springs kept the hot anions from pairing. So fast a quench leaves more disorder than a real glass has, and the composition may really crystallise or unmix.", "cell": "Number 4 of 6. One cell's values scatter about the glass's.", "atoms_in_the_cell": {"Hf": 17, "O": 69, "Si": 15, "Ta": 2}, "structure": {"method": "A learned potential's quench, last relaxed in r²SCAN+rVV10 by our DFT code.", "cubic_cell_side_angstrom": 11.184, "positions_angstrom": {"Hf": [[10.71, 3.16, 2.76], [2.32, 4.29, 4.15], [8.46, 9.9, 5.44], [1.96, 1.81, 1.05], [9.39, 5.64, 0.63], [9.91, 3.92, 5.94], [4.3, 4.26, 10.13], [4.92, 5.61, 2.06], [7.78, 6.3, 3.88], [3.45, 9.82, 7.06], [7.68, 4.39, 8.92], [6.78, 0.8, 7.51], [4.79, 6.34, 5.22], [2.03, 8.14, 4.17], [1.5, 10.14, 10.3], [5.19, 9.87, 9.63], [10.58, 8.12, 2.25]], "O": [[0.5, 8.98, 8.99], [4.05, 8.39, 4.91], [3.03, 10.32, 8.91], [1.48, 7.84, 2.19], [6.68, 5.92, 5.44], [3.3, 2.82, 9.1], [6.99, 2.32, 3.04], [0.02, 7.53, 4.35], [0.68, 6.26, 9.06], [0.76, 3.54, 9.48], [9.03, 3.81, 1.88], [2.29, 7.68, 7.61], [8.09, 10.66, 7.15], [3.92, 7.5, 1.97], [7.04, 1.68, 5.71], [1.57, 2.8, 2.75], [10.56, 7.27, 0.53], [1.4, 1.78, 7.55], [8.73, 7.93, 5.35], [4.59, 8.28, 8.17], [0.22, 4.62, 1.35], [3.58, 5.94, 9.38], [3.81, 1.45, 1.69], [10.98, 1.54, 1.36], [4.67, 10.61, 0.19], [7.08, 6.27, 9.17], [6.42, 9.62, 4.87], [8.8, 0.11, 1.44], [3.94, 10.19, 2.83], [4.47, 4.85, 4.01], [8.95, 9.18, 3.01], [5.79, 3.83, 9.05], [2.81, 5.04, 2.28], [0.74, 9.85, 3.46], [10.85, 7.43, 6.96], [0.23, 4.15, 4.37], [7.1, 1.77, 0.3], [5.28, 10.68, 7.63], [2.42, 6.28, 4.73], [2.11, 6.24, 0.26], [2.64, 8.67, 11.02], [2.49, 3.63, 0.22], [5.38, 6.09, 0.1], [9.74, 4.93, 9.68], [5.2, 3.81, 1.0], [1.48, 1.17, 10.18], [6.86, 5.04, 2.58], [6.85, 11.14, 9.6], [6.57, 9.98, 2.22], [1.05, 0.91, 5.09], [8.39, 3.99, 7.1], [7.75, 4.31, 11.04], [2.2, 10.93, 1.01], [4.18, 5.93, 6.96], [9.28, 2.53, 4.4], [6.01, 7.27, 3.3], [10.95, 10.23, 0.32], [1.73, 9.55, 5.73], [8.16, 0.19, 3.92], [9.4, 0.92, 10.38], [3.33, 0.46, 6.28], [10.35, 10.35, 5.54], [9.47, 5.7, 5.22], [9.43, 6.47, 2.64], [7.74, 2.11, 8.84], [2.69, 2.96, 5.54], [7.87, 6.89, 0.45], [11.14, 4.5, 7.29], [6.18, 8.44, 10.4]], "Si": [[8.08, 10.43, 2.54], [0.63, 10.53, 4.92], [1.8, 4.87, 1.02], [0.73, 7.62, 8.19], [2.59, 7.59, 1.0], [7.79, 1.16, 10.17], [2.17, 1.56, 6.12], [3.69, 6.91, 8.14], [10.16, 7.16, 5.54], [3.78, 11.04, 1.44], [6.64, 6.92, 10.59], [1.77, 2.34, 9.04], [11.15, 4.81, 8.88], [10.11, 0.38, 0.55], [7.79, 1.79, 4.3]], "Ta": [[5.38, 9.1, 3.46], [7.06, 3.36, 1.37]]}}, "density": {"method": "The volume that VASP's r²SCAN+rVV10 gave after the learned potential's quench.", "known_error": "It was 4% from the measured density (root mean square) in 45 oxide glasses and dense films.", "g_per_cm3": 5.84}, "thermal_conductivity": {"method": "Calculated by the harmonic theory of Allen and Feldman, in r²SCAN+rVV10 without spin, by our plane-wave PAW DFT code. That relaxed the cell's atoms again at its volume, to 0.003 eV/Å, and found its force constants by perturbation theory, at 500 eV and Γ. They were interpolated to 4×4×4 wavevectors, with the long-ranged forces of the Born charges. A mode's diffusivity sums its couplings to the others by the heat flux, and we gave that sum's delta function a Gaussian's standard deviation of 1.2 meV, which is four spacings of the lower half of the modes. The modes have Bose–Einstein statistics, and the structure is frozen at every temperature. Anharmonicity, the long free paths of sound waves, any electrons' heat and a film's interfaces are left out.", "known_error": "It usually reads low, and it failed its check on films. For about 55 bulk oxide glasses at room temperature, it gave a median 0.8 of the measured value, and 0.65 to 1.1 for eight in ten. About a quarter of those were measured as diffusivities, which we multiplied by our own heat capacities. For 19 oxide and nitride films the median was 0.8 too, but that range was 0.5 to 1.6, and it predicted the changes between one laboratory's films no better than assuming none. In–Zn and In–Ga–Zn oxides read 0.45 to 0.75, and no oxide of Hf or Zr could be checked. Other temperatures are nearly unchecked, and the cold values can be much lower still, as Si₃N₄'s was at 100 K.", "at_300_k_w_per_m_k": 0.607, "along_x_y_and_z_at_300_k_w_per_m_k": [0.629, 0.621, 0.571], "by_temperature_w_per_m_k": {"100 K": 0.323, "150 K": 0.43, "200 K": 0.507, "250 K": 0.564, "300 K": 0.607, "400 K": 0.666, "500 K": 0.703, "600 K": 0.726}}, "dielectric_response": {"method": "Perturbation theory in r²SCAN+rVV10 by our DFT code, on a shifted 2×2×2 mesh, with the ions' part from the harmonic modes at Γ. One soft mode can dominate that part in a cell.", "known_error": "These weren't themselves checked against measurements. In 356 oxide cells both constants were a median 2% above those of a method in VASP, whose static constant erred by about 25% against measured oxides. That one was 1.6 to 1.8 times too high for five of nine films with much La or Zr, and only 0.4 to 0.6 of the four highest measured constants, those of Nb₂O₅, SrTa₂O₆, LaLuO₃ and a bismuth borate.", "electronic_dielectric_constant": 3.22, "static_dielectric_constant": 10.4, "mean_born_charges_e": {"Hf": 4.66, "O": -2.08, "Si": 3.54, "Ta": 5.58}}, "run_times": ["r²SCAN+rVV10 relaxation, perturbation theory with a field and Allen–Feldman sums in our DFT code (103 atoms): 699 s on 16 vCPUs (AMD EPYC)."]}